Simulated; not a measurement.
{"formula": "SrAu3Zn", "space_group": "I4mm", "property": "orbital make-up of the electronic states", "method": {"name": "r²SCAN, with Löwdin's projections of the states", "program": "our DFT code", "known_error": "In our tests on 61 crystals, our DFT code and VASP agreed within 0.05 eV on a centre and 1 point on a share nine times in ten, but another choice of orbitals often changes a share by 10 to 60% of itself, and typically moves a centre by 0.1 eV, or by 0.3 for an early metal's d and 0.7 for a metal's p."}, "notes": ["Our DFT code projects the states on free atoms' orbitals, made orthogonal by Löwdin's method, and our own script averages over energy, so counts and shares are approximate.", "A shell's centre is the mean energy of the middle 80% of its filled states, over all its element's atoms, and its marks are the means around their 10% and 90% points. Its count includes its share of the bonds, so a formally empty shell has one too.", "In our tests against measurement (in arXiv:1505.05245 and arXiv:2007.11150), r²SCAN put the d states of Zn and Cd 1.6 to 3.2 eV too high.", "Energies are from the Fermi level, and states are counted down to −12 eV, or −17 for Zn 3d. A shell may have gaps between its marks, so its centre is a mean and needn't be a level. Weight in a distant band can pull a mark far out, and the centre too.", "Densities of states are of both spins, and are converged to about 5%, except beside narrow peaks and in dips. Those at the Fermi level are averaged over about 0.1 eV, so beside a steep edge they take in its tail.", "The empty d shell of Sr is projected on for the shares, and not for the counts.", "The d shell of Sr is wide enough to take in part of the neighbours' states, so its weight at the Fermi level can be too high.", "These states are calculated without spin–orbit coupling, which would split Au 5d."], "caution": "Some of these results are doubtful; see the notes after them.", "values": {"filled_shells": {"Au 5d": {"electrons_per_atom": 9.8, "centre_eV": -4.55, "lower_mark_eV": -5.9, "upper_mark_eV": -3.2}, "Zn 3d": {"electrons_per_atom": 10.0, "centre_eV": -7.63, "lower_mark_eV": -7.8, "upper_mark_eV": -6.6}}, "states_at_the_fermi_level_per_eV_per_atom": 0.38, "mean_states_per_eV_per_atom_in_ranges_from_the_fermi_level": {"−1.5 to 0 eV": 0.25, "−0.3 to 0 eV": 0.32, "0 to 0.3 eV": 0.43, "0 to 1.5 eV": 0.44}, "shares_at_the_fermi_level_percent": {"Sr 4d": 26, "Au 5d": 10, "the rest": 64}, "states_at_the_fermi_level_per_eV_per_atom_of_its_element": {"Sr 4d": 0.49, "Au 5d": 0.063, "Zn 3d": 0.007}}, "structure": {"cell": {"a": 4.623, "c": 10.344}, "sites": [["Sr", "2a", 0, 0, 0], ["Au", "2a", 0, 0, 0.3986], ["Au", "4b", 0, 0.5, 0.2435], ["Zn", "2a", 0, 0, 0.6371]], "relaxed_in": "r²SCAN", "starting_structure": "a calculated one from the Alexandria database"}, "ground_state": {"method": "r²SCAN", "program": "our DFT code", "energy_above_hull_meV_per_atom": 56, "magnetic_order": "none"}, "notes_on_the_results": {"notes": ["Within 1.5 eV of the Fermi level the density of states, per eV and atom and averaged over about 0.1 eV, is highest (0.48) at +1.05 eV. Within 1.5 eV of the Fermi level it is lowest (0.17) at −0.60 eV.", "The rest of the states lies in shells that aren't named, such as most elements' outer s, or in no orbital, as between the atoms. At the Fermi level it is so large that the named shells are a poor description. Most metals' empty p shells aren't projected on, so their neighbours' counts and shares take in part of that weight."]}, "run_times": {"this_property": ["Our DFT code, r²SCAN single point with density of states, 2 runs (5 atoms, 9×9×9 k-mesh, 16×16×16 k-mesh for the density of states): 84 to 90 s each on 4 vCPUs (AMD EPYC).", "Of these, the runs added for the analysis of the shells (methods run: r²SCAN) used 5.6 vCPU-minutes.", "Of these, the runs added for the analysis of the Fermi level (methods run: r²SCAN) used 6.0 vCPU-minutes.", "A calculation may also rest on runs that weren't added for it."]}}